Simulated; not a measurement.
{"formula": "Mg3Ag2Al7", "space_group": "R-3m", "property": "relaxed structure and formation energy", "method": {"name": "r²SCAN", "program": "dft", "known_error": "On alloys and other crystals with few anions or none in our tests, it missed measured formation enthalpies by 0.05 eV per atom and volumes by 1.5% on average. Its competing phases and elements may have used any of our builds. Put on one zero, their energies agreed within 0.13 meV per atom in nine of ten, but about one magnetic run in fifty ended in another state."}, "notes": ["A learned potential took the relaxation's first steps, and DFT finished it. No distortion of lower symmetry was looked for, except any that an order of spins or orbitals brings, so the crystal may be unstable against one.", "The hull is built from a list of measured and predicted phases of these elements, in the same method. Most of those were relaxed by a learned potential and then loosely by DFT, which in a few left the potential's cell as it was.", "In our tests the cohesive energies of 22 transition metals missed by 0.4 eV per atom on average, and a compound carries its elements' errors in proportion.", "The states at the Fermi level are averaged over about 0.1 eV.", "A label such as Mg1 counts that element's sites, in the structure's order.", "The formation energy is relative to hcp Mg, fcc Ag and fcc Al.", "Our list of phases has no other structure of this formula, so none was compared."], "structure": {"cell": {"a": 5.424, "c": 25.876}, "sites": [["Mg", "3a", 0, 0, 0], ["Mg", "6c", 0, 0, 0.143], ["Ag", "6c", 0, 0, 0.3346], ["Al", "3b", 0, 0, 0.5], ["Al", "18h", 0.164, 0.836, 0.2485]], "relaxed_in": "r²SCAN", "before_relaxation": {"source": "a calculated one from the Alexandria database", "space_group": "R-3m", "cell": {"a": 5.476, "c": 26.124}, "sites": [["Mg", "3a", 0, 0, 0], ["Mg", "6c", 0, 0, 0.1416], ["Ag", "6c", 0, 0, 0.3349], ["Al", "3b", 0, 0, 0.5], ["Al", "18h", 0.1639, 0.8361, 0.2486]]}}, "values": {"formation_energy_eV_per_atom": -0.004, "energy_above_hull_meV_per_atom": 83, "cohesive_energy_eV_per_atom": 3.0, "band_gap_eV": 0.0, "states_at_fermi_level_per_eV_per_atom": 0.32, "unenhanced_sommerfeld_coefficient_mJ_per_K2_per_mol_of_atoms": 0.75, "density_g_per_cm3": 3.61, "volume_Å3_per_atom": 18.31, "magnetic_order": "none", "dimensions_of_bonding": 3, "is_polar": false, "nearest_neighbours_Å": {"Al–Al": 2.65, "Ag–Al": 2.68, "Mg–Al": 3.1, "Mg–Ag": 3.13}, "neighbours": {"Mg1": "6 Ag at 3.13 Å, 12 Al at 3.49 Å and 2 Mg at 3.70 Å", "Mg2": "12 Al (6 at 3.10, 3 at 3.13 and 3 at 3.19 Å) and 4 Mg (3 at 3.36 and 1 at 3.70 Å)", "Ag": "6 Al (3 at 2.68 and 3 at 2.71 Å), 3 Mg at 3.13 Å and 3 Ag at 3.13 Å", "Al1": "6 Al at 2.65 Å and 6 Mg at 3.19 Å [icosahedron]", "Al2": "5 Al (1 at 2.65, 2 at 2.67 and 2 at 2.76 Å), 2 Ag at 2.68 and 2.71 Å and 5 Mg (2 at 3.10, 1 at 3.13 and 2 at 3.49 Å) [distorted icosahedron]"}, "lowest_mixture_of_other_formulas": [{"formula": "Mg3Ag2Al", "space_group": "Fd-3m", "share_of_atoms": 0.5, "formation_energy_eV_per_atom": -0.174, "structure_is_by_analogy": true}, {"formula": "Al", "share_of_atoms": 0.5}], "energy_above_that_mixture_meV_per_atom": 83}, "notes_on_the_results": {"notes": ["The relaxed crystal is itself among the listed phases, one built by analogy with a form of Ca₃Ag₂Al₇.", "No moments survive from a start with parallel spins."]}, "run_times": {"relaxation_and_ground_state": ["The learned potential PET-MAD, first guess at the structure, which DFT may not use (12 atoms): 11 s on 4 vCPUs (AMD EPYC).", "r²SCAN single point, 3 runs (12 atoms): from 8 s (196 k-points, light settings) to 14 s (196 k-points, spin-polarised, light settings) on 4 vCPUs (AMD EPYC), summing to 33 s.", "r²SCAN relaxation, 2 runs (12 atoms): 7 s (196 k-points, 6 steps) and 12 s (500 k-points, 3 steps) on 16 vCPUs (AMD EPYC).", "r²SCAN single point with band energies (12 atoms, 242 k-points, bands at 150 k-points): 14 s on 16 vCPUs (AMD EPYC).", "Together these used 12 vCPU-minutes."]}}